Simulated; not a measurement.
{"formula": "YTi4Co5", "space_group": "P4/mmm", "property": "orbital make-up of the electronic states", "method": {"name": "r²SCAN, with Löwdin's projections of the states", "program": "our DFT code", "known_error": "In our tests on 61 crystals, our DFT code and VASP agreed within 0.05 eV on a centre and 1 point on a share nine times in ten, but another choice of orbitals often changes a share by 10 to 60% of itself, and typically moves a centre by 0.1 eV, or by 0.3 for an early metal's d and 0.7 for a metal's p."}, "notes": ["Our DFT code projects the states on free atoms' orbitals, made orthogonal by Löwdin's method, and our own script averages over energy, so counts and shares are approximate.", "A shell's centre is the mean energy of the middle 80% of its filled states, over all its element's atoms, and its marks are the means around their 10% and 90% points. Its count includes its share of the bonds, so a formally empty shell has one too.", "Energies are from the Fermi level, and states are counted down to −12 eV, or −17 for Y 4d and Ti 3d. A shell may have gaps between its marks, so its centre is a mean and needn't be a level. Weight in a distant band can pull a mark far out, and the centre too.", "Densities of states are of both spins, and are converged to about 5%, except beside narrow peaks and in dips. Those at the Fermi level are averaged over about 0.1 eV, so beside a steep edge they take in its tail.", "The rest of the states lies in shells that aren't named, such as most elements' outer s, or in no orbital, as between the atoms. Most metals' empty p shells aren't projected on, so their neighbours' counts and shares take in part of that weight.", "The d shell of Y is wide enough to take in part of the neighbours' states, so its weight in the filled states and at the Fermi level can be too high.", "The remaining notes are on the crystal's structure and ground state.", "r²SCAN puts the magnetic metals Cr, Fe and Co too low in energy beside many of their compounds, so one that has been made can seem unstable, most of all where that element is among its competing phases.", "r²SCAN can give a metal moments that are too large, or that the real one lacks, and can choose the wrong order."], "caution": "The crystal's structure or ground state is in some doubt; see the notes after the results.", "structure": {"cell": {"a": 3.045, "c": 15.517}, "sites": [["Y", "1a", 0, 0, 0], ["Ti", "2g", 0, 0, 0.2125], ["Ti", "2g", 0, 0, 0.4046], ["Co", "1d", 0.5, 0.5, 0.5], ["Co", "2h", 0.5, 0.5, 0.1283], ["Co", "2h", 0.5, 0.5, 0.3112]], "relaxed_in": "r²SCAN", "starting_structure": "a calculated one from the Alexandria database"}, "values": {"filled_shells": {"Y 4d": {"electrons_per_atom": 2.4, "centre_eV": -2.16, "lower_mark_eV": -4.1, "upper_mark_eV": -0.6}, "Ti 3d": {"electrons_per_atom": 2.9, "centre_eV": -2.29, "lower_mark_eV": -4.0, "upper_mark_eV": -0.6}, "Co 3d": {"electrons_per_atom": 7.8, "centre_eV": -2.46, "lower_mark_eV": -3.8, "upper_mark_eV": -1.3}}, "states_at_the_fermi_level_per_eV_per_atom": 0.51, "mean_states_per_eV_per_atom_in_ranges_from_the_fermi_level": {"−1.5 to 0 eV": 0.85, "−0.3 to 0 eV": 0.47, "0 to 0.3 eV": 0.57, "0 to 1.5 eV": 1.22}, "shares_at_the_fermi_level_percent": {"Ti 3d": 50, "Co 3d": 18, "Y 4d": 9, "the rest": 22}, "states_at_the_fermi_level_per_eV_per_atom_of_its_element": {"Y 4d": 0.48, "Ti 3d": 0.64, "Co 3d": 0.19}}, "ground_state": {"method": "r²SCAN", "program": "our DFT code", "energy_above_hull_meV_per_atom": 32, "magnetic_order": "ferromagnetic", "kind_of_order_is_decided_in_this_method": false}, "notes_on_the_results": {"notes": ["Within 1.5 eV of the Fermi level the density of states, per eV and atom and averaged over about 0.1 eV, is highest (2.28) at +1.25 eV. Within 1.5 eV of the Fermi level it is lowest (0.39) at −0.45 eV.", "The remaining notes are on the crystal's structure and ground state.", "The magnetic order is undecided, since the lowest states are too close to rank with confidence."]}, "run_times": {"this_property": ["Our DFT code, r²SCAN single point with density of states (10 atoms, 432 k-points, 2,420-point k-mesh for the density of states, spin-polarised): 46 s on 16 vCPUs (AMD EPYC)."]}}